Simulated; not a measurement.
{"formula": "C16H19NO", "space_group": "P-1", "property": "band gap", "method": {"name": "HSE06, without phonons or spin–orbit coupling, but for the values that name the coupling", "program": "dft", "known_error": ""}, "notes": ["HSE06's band edges were sought on its k-mesh, at points where the ground state's bands lie at or near their edges, and where its own levels pointed to a narrower gap. So a place that symmetry doesn't fix is usually taken from those bands, and is only rough.", "Coordinates of k are in the reciprocal axes of the conventional cell."], "structure": {"cell": {"a": 5.171, "b": 9.166, "c": 13.631, "alpha": 88.42, "beta": 89.04, "gamma": 78.01}, "sites": [["C", "2i", 0.0408, 0.2106, 0.0385], ["C", "2i", 0.0496, 0.5255, 0.1851], ["C", "2i", 0.0806, 0.2697, 0.9393], ["C", "2i", 0.0901, 0.0251, 0.2271], ["C", "2i", 0.0927, 0.9833, 0.3259], ["C", "2i", 0.1379, 0.3816, 0.7442], ["C", "2i", 0.1374, 0.4374, 0.6396], ["C", "2i", 0.1468, 0.6213, 0.1053], ["C", "2i", 0.1967, 0.5947, 0.6342], ["C", "2i", 0.2612, 0.1146, 0.1921], ["C", "2i", 0.263, 0.0297, 0.3905], ["C", "2i", 0.2926, 0.2142, 0.8823], ["C", "2i", 0.3034, 0.2588, 0.7798], ["C", "2i", 0.3242, 0.3355, 0.5714], ["C", "2i", 0.4383, 0.1152, 0.3547], ["C", "2i", 0.4393, 0.1568, 0.2561], ["H", "2i", 0.0405, 0.0867, 0.6483], ["H", "2i", 0.0431, 0.0113, 0.8224], ["H", "2i", 0.0664, 0.5531, 0.3864], ["H", "2i", 0.0551, 0.5534, 0.8482], ["H", "2i", 0.067, 0.6724, 0.6817], ["H", "2i", 0.2174, 0.4576, 0.224], ["H", "2i", 0.2599, 0.5517, 0.049], ["H", "2i", 0.1734, 0.64, 0.5591], ["H", "2i", 0.2835, 0.2235, 0.5704], ["H", "2i", 0.2607, -0.0019, 0.4678], ["H", "2i", 0.3072, 0.3812, 0.4964], ["H", "2i", 0.2836, 0.6837, 0.1369], ["H", "2i", 0.4334, 0.1924, 0.0694], ["H", "2i", 0.4013, 0.5894, 0.6558], ["H", "2i", 0.4518, 0.1278, 0.9109], ["H", "2i", 0.4502, 0.1911, 0.7332], ["H", "2i", 0.4219, 0.7786, 0.7726], ["H", "2i", 0.4249, 0.8488, 0.5966], ["H", "2i", 0.5297, 0.3248, 0.5938], ["O", "2i", 0.1839, 0.7925, 0.93], ["N", "2i", 0.2632, 0.1632, 0.0935]], "relaxed_in": "r²SCAN+rVV10", "starting_structure": "a measured one from the Crystallography Open Database"}, "values": {"band_gap_eV": 3.57, "gap_type": "indirect", "valence_top_at": "zone-boundary point k = (0, 0, 0.5)", "conduction_bottom_at": "near k = (0.4, −0.25, 0.5)", "least_direct_gap_eV": 3.63, "least_direct_gap_at": "near k = (0.38, −0.18, 0.49)", "band_gap_with_spin_orbit_eV": 3.57}, "ground_state": {"method": "r²SCAN+rVV10", "program": "dft", "energy_above_hull_meV_per_atom": 135, "band_gap_eV": 2.8, "magnetic_order": "none"}, "notes_on_the_results": {"notes": ["Spin–orbit coupling doesn't change the gap in r²SCAN on this structure, and so is taken not to change HSE06's.", "The remaining notes are on the crystal's structure and ground state.", "Its volume ends 8% smaller and its cell's b ends 6% shorter than in the measured structure from which it began. The calculation leaves out thermal and zero-point expansion."]}, "run_times": {"this_property": ["HSE06 single point with band energies (74 atoms, 20 k-points, bands at 7 k-points): 58 s on 32 vCPUs (Intel Xeon).", "r²SCAN single point, 2 runs (74 atoms): 10 s (16 k-points) and 29 s (64 k-points) on 16 vCPUs (Intel Xeon).", "r²SCAN single point with band energies, 3 runs (74 atoms, 16 k-points): from 14 s (bands at 15 k-points) to 29 s (bands at 71 k-points) on 16 vCPUs (Intel Xeon), summing to 61 s.", "r²SCAN+SOC single point with band energies (74 atoms, 16 k-points, with a search for the band edges over many further k-points): 42 s on 16 vCPUs (Intel Xeon).", "Together these used 69 vCPU-minutes.", "Of these, the runs added for a study of the band edges with spin–orbit coupling (methods run: r²SCAN, r²SCAN+SOC) used 38 vCPU-minutes.", "A calculation may also rest on runs that weren't added for it."]}}